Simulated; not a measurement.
{"material": "amorphous Nb₀.₉Er₀.₁O₁.₇₅N₀.₄₄ on 4H-SiC", "family": "amorphous insulators on GaN and silicon carbide", "design": {"channel": "4H-SiC", "host": "Nb", "guest": "Er", "share": 0.1, "nitrogen": 0.2}, "what": "one periodic stack of amorphous Nb₀.₉Er₀.₁O₁.₇₅N₀.₄₄ and 4H-SiC(0001), with two interfaces", "formula": "Er3Nb27C120H24N16O60Si120", "method": "Quenched from the melt with the learned potential PET-MAD, and partly relaxed in r²SCAN (our DFT code) with the channel's inner planes held. The barriers use this stack's line-up, HSE06 edges for the channel, and dielectric-dependent PBE0 edges for the vibrating glass. The channel is two mirrored halves, whose backs are capped with hydrogen and face each other across a gap.", "check_against_measurements": {"summary": "Barriers for holes were compared with 18 photoemission values from three groups, mostly of simple oxides on GaN. A change of insulator within one group's values was 0.63 eV off, against 1.03 eV for predicting no change, but among the metal oxides alone it was hardly better than predicting no change. Barriers for electrons failed the same check (1.6 eV off, no better than no change), and oxynitrides, the interface's own dipole and the other properties are unchecked.", "properties": {"barrier for holes": {"bar": "missed, with an error in a change of 0.63 eV, where 0.5 was allowed and predicting no change gives 1.03", "least_change_taken_as_resolved": "0.65 eV"}}, "failed": {"barrier for electrons": "an error in a change of 1.63 eV, against a bar of 0.50 and 1.60 for predicting no change"}}, "known_limit": "Against 12 measured cases on GaN and SiC, ten of this method's conduction edges were within about 0.8 eV, as often high as low. MgO's was about 3 eV too low, and that of an oxide of Al and Ti 1.5 eV too high. So a change in the barrier for electrons between insulators was no better than predicting none. Where our DFT code holds a lanthanide's 4f shell in the core, it uses pslibrary's PAW files with an added f projector. That projector was set by agreement with VASP, so a repeat in VASP isn't wholly independent.", "caveats": ["The learned potential treated Er as Y. DFT has Er with its 4f shell in the core, so the edges leave out any 4f levels.", "By our own rule, a cell is partly crystallised if its cations' strongest Bragg peak is over half a perfect crystal's. Glassy ones have 0.15 to 0.4 of it, and some lie between.", "The hybrid's gaps of these glasses can miss those of real films by about 2 eV either way. Silica's is 9.9 eV against a measured 8.9 (Afanas'ev and Stesmans, 2000), and MgO's barriers on GaN are 2.3 eV for holes and 0.1 for electrons, against a measured 1.2 and 2.8 (Supardan and colleagues, 2019)."], "quench_ps": 13.8, "partly_crystallised": false, "strongest_bragg_peak_of_the_cations": 0.297, "barriers_ev": {"electrons": -0.912, "holes": 1.587}, "r2scan_gap_at_one_k_point_ev": 1.722, "largest_force_left_ev_angstrom": 0.065, "structure_from_learned_potential": {"lattice_angstrom": [[9.228, 5.328, 0.0], [-9.228, 5.328, 0.0], [0.0, 0.0, 47.878]], "sites_fractional": [["Si", 0.9965, 0.5034, 0.5732], ["Si", 0.1637, 0.8335, 0.5712], ["Si", 0.9971, 0.0028, 0.5724], ["Si", 0.1669, 0.3391, 0.5732], ["Si", 0.3294, 0.6681, 0.5721], ["Si", 0.3332, 0.1709, 0.5726], ["Si", 0.4972, 0.5027, 0.5728], ["Si", 0.6682, 0.8378, 0.5734], ["Si", 0.4972, 0.0031, 0.5718], ["Si", 0.6642, 0.3373, 0.5718], ["Si", 0.829, 0.665, 0.5732], ["Si", 0.8294, 0.1671, 0.5726], ["C", 0.1639, 0.6667, 0.5586], ["C", 0.3305, 0.0025, 0.5592], ["C", 0.1654, 0.1699, 0.5602], ["C", 0.3323, 0.5033, 0.559], ["C", 0.4988, 0.8352, 0.5602], ["C", 0.4988, 0.3368, 0.5589], ["C", 0.6649, 0.6692, 0.56], ["C", 0.8321, 0.0028, 0.5587], ["C", 0.6649, 0.1702, 0.559], ["C", 0.8311, 0.5011, 0.559], ["C", 0.9959, 0.8344, 0.5599], ["C", 0.9979, 0.3356, 0.5605], ["Si", 0.1661, 0.6661, 0.5196], ["Si", 0.333, 0.0006, 0.5198], ["Si", 0.1664, 0.1674, 0.5203], ["Si", 0.3332, 0.5006, 0.5199], ["Si", 0.4999, 0.8334, 0.5202], ["Si", 0.4999, 0.334, 0.5198], ["Si", 0.6664, 0.6671, 0.5203], ["Si", 0.8331, 0.0005, 0.5198], ["Si", 0.6666, 0.1675, 0.5198], ["Si", 0.833, 0.5001, 0.5198], ["Si", 0.9987, 0.8333, 0.5201], ["Si", 0.9996, 0.3338, 0.5204], ["C", 0.1667, 0.5, 0.5068], ["C", 0.3333, 0.8333, 0.5068], ["C", 0.1667, 1.0, 0.5068], ["C", 0.3333, 0.3333, 0.5068], ["C", 0.5, 0.6667, 0.5068], ["C", 0.5, 0.1667, 0.5068], ["C", 0.6667, 0.5, 0.5068], ["C", 0.8333, 0.8333, 0.5068], ["C", 0.6667, 1.0, 0.5068], ["C", 0.8333, 0.3333, 0.5068], ["C", 0.0, 0.6667, 0.5068], ["C", 0.0, 0.1667, 0.5068], ["Si", 0.1667, 0.5, 0.4672], ["Si", 0.3333, 0.8333, 0.4672], ["Si", 0.1667, 1.0, 0.4672], ["Si", 0.3333, 0.3333, 0.4672], ["Si", 0.5, 0.6667, 0.4672], ["Si", 0.5, 0.1667, 0.4672], ["Si", 0.6667, 0.5, 0.4672], ["Si", 0.8333, 0.8333, 0.4672], ["Si", 0.6667, 1.0, 0.4672], ["Si", 0.8333, 0.3333, 0.4672], ["Si", 0.0, 0.6667, 0.4672], ["Si", 0.0, 0.1667, 0.4672], ["C", 0.1667, 0.6667, 0.454], ["C", 0.3333, 0.0, 0.454], ["C", 0.1667, 0.1667, 0.454], ["C", 0.3333, 0.5, 0.454], ["C", 0.5, 0.8333, 0.454], ["C", 0.5, 0.3333, 0.454], ["C", 0.6667, 0.6667, 0.454], ["C", 0.8333, 0.0, 0.454], ["C", 0.6667, 0.1667, 0.454], ["C", 0.8333, 0.5, 0.454], ["C", 0.0, 0.8333, 0.454], ["C", 0.0, 0.3333, 0.454], ["Si", 0.1667, 0.6667, 0.4146], ["Si", 0.3333, 0.0, 0.4146], ["Si", 0.1667, 0.1667, 0.4146], ["Si", 0.3333, 0.5, 0.4146], ["Si", 0.5, 0.8333, 0.4146], ["Si", 0.5, 0.3333, 0.4146], ["Si", 0.6667, 0.6667, 0.4146], ["Si", 0.8333, 0.0, 0.4146], ["Si", 0.6667, 0.1667, 0.4146], ["Si", 0.8333, 0.5, 0.4146], ["Si", 0.0, 0.8333, 0.4146], ["Si", 0.0, 0.3333, 0.4146], ["C", 1.0, 0.5, 0.4016], ["C", 0.1667, 0.8333, 0.4016], ["C", 0.0, 0.0, 0.4016], ["C", 0.1667, 0.3333, 0.4016], ["C", 0.3333, 0.6667, 0.4016], ["C", 0.3333, 0.1667, 0.4016], ["C", 0.5, 0.5, 0.4016], ["C", 0.6667, 0.8333, 0.4016], ["C", 0.5, 1.0, 0.4016], ["C", 0.6667, 0.3333, 0.4016], ["C", 0.8333, 0.6667, 0.4016], ["C", 0.8333, 0.1667, 0.4016], ["Si", 1.0, 0.5, 0.362], ["Si", 0.1667, 0.8333, 0.362], ["Si", 0.0, 0.0, 0.362], ["Si", 0.1667, 0.3333, 0.362], ["Si", 0.3333, 0.6667, 0.362], ["Si", 0.3333, 0.1667, 0.362], ["Si", 0.5, 0.5, 0.362], ["Si", 0.6667, 0.8333, 0.362], ["Si", 0.5, 1.0, 0.362], ["Si", 0.6667, 0.3333, 0.362], ["Si", 0.8333, 0.6667, 0.362], ["Si", 0.8333, 0.1667, 0.362], ["C", 0.1667, 0.6667, 0.3488], ["C", 0.3333, 0.0, 0.3488], ["C", 0.1667, 0.1667, 0.3488], ["C", 0.3333, 0.5, 0.3488], ["C", 0.5, 0.8333, 0.3488], ["C", 0.5, 0.3333, 0.3488], ["C", 0.6667, 0.6667, 0.3488], ["C", 0.8333, 0.0, 0.3488], ["C", 0.6667, 0.1667, 0.3488], ["C", 0.8333, 0.5, 0.3488], ["C", 0.0, 0.8333, 0.3488], ["C", 0.0, 0.3333, 0.3488], ["H", 0.1667, 0.6667, 0.3265], ["H", 0.3333, 0.0, 0.3265], ["H", 0.1667, 0.1667, 0.3265], ["H", 0.3333, 0.5, 0.3265], ["H", 0.5, 0.8333, 0.3265], ["H", 0.5, 0.3333, 0.3265], ["H", 0.6667, 0.6667, 0.3265], ["H", 0.8333, 0.0, 0.3265], ["H", 0.6667, 0.1667, 0.3265], ["H", 0.8333, 0.5, 0.3265], ["H", 0.0, 0.8333, 0.3265], ["H", 0.0, 0.3333, 0.3265], ["Si", 0.9986, 0.501, 0.0006], ["Si", 0.1677, 0.8327, 0.9995], ["Si", 0.0013, 0.0033, 0.9995], ["Si", 0.1669, 0.336, 0.9997], ["Si", 0.3323, 0.669, 0.9996], ["Si", 0.3358, 0.1695, 0.9984], ["Si", 0.501, 0.5017, 0.9996], ["Si", 0.6697, 0.8372, 0.999], ["Si", 0.5017, 0.0017, 0.0003], ["Si", 0.6669, 0.3382, 0.9992], ["Si", 0.8347, 0.6699, 0.0009], ["Si", 0.8366, 0.1689, 0.9992], ["C", 0.1657, 0.6665, 0.0135], ["C", 0.3339, 0.0016, 0.0123], ["C", 0.1691, 0.1694, 0.0122], ["C", 0.3347, 0.5025, 0.0123], ["C", 0.5007, 0.8344, 0.0126], ["C", 0.5008, 0.3352, 0.013], ["C", 0.6667, 0.6686, 0.0126], ["C", 0.8351, 0.0032, 0.0134], ["C", 0.6692, 0.1707, 0.0119], ["C", 0.8331, 0.5015, 0.0134], ["C", 0.0023, 0.8366, 0.0126], ["C", 0.0003, 0.3353, 0.0132], ["Si", 0.1664, 0.6666, 0.0526], ["Si", 0.3332, 0.0004, 0.0521], ["Si", 0.1673, 0.1672, 0.052], ["Si", 0.3336, 0.5004, 0.0522], ["Si", 0.5002, 0.8334, 0.0523], ["Si", 0.5001, 0.3335, 0.0523], ["Si", 0.6665, 0.667, 0.0523], ["Si", 0.8336, 0.0007, 0.0524], ["Si", 0.6673, 0.1676, 0.0521], ["Si", 0.833, 0.4999, 0.0527], ["Si", 0.0006, 0.8341, 0.0523], ["Si", 0.9999, 0.3334, 0.0525], ["C", 0.1667, 0.5, 0.0656], ["C", 0.3333, 0.8333, 0.0656], ["C", 0.1667, 1.0, 0.0656], ["C", 0.3333, 0.3333, 0.0656], ["C", 0.5, 0.6667, 0.0656], ["C", 0.5, 0.1667, 0.0656], ["C", 0.6667, 0.5, 0.0656], ["C", 0.8333, 0.8333, 0.0656], ["C", 0.6667, 1.0, 0.0656], ["C", 0.8333, 0.3333, 0.0656], ["C", 0.0, 0.6667, 0.0656], ["C", 0.0, 0.1667, 0.0656], ["Si", 0.1667, 0.5, 0.1052], ["Si", 0.3333, 0.8333, 0.1052], ["Si", 0.1667, 1.0, 0.1052], ["Si", 0.3333, 0.3333, 0.1052], ["Si", 0.5, 0.6667, 0.1052], ["Si", 0.5, 0.1667, 0.1052], ["Si", 0.6667, 0.5, 0.1052], ["Si", 0.8333, 0.8333, 0.1052], ["Si", 0.6667, 1.0, 0.1052], ["Si", 0.8333, 0.3333, 0.1052], ["Si", 0.0, 0.6667, 0.1052], ["Si", 0.0, 0.1667, 0.1052], ["C", 0.1667, 0.6667, 0.1184], ["C", 0.3333, 0.0, 0.1184], ["C", 0.1667, 0.1667, 0.1184], ["C", 0.3333, 0.5, 0.1184], ["C", 0.5, 0.8333, 0.1184], ["C", 0.5, 0.3333, 0.1184], ["C", 0.6667, 0.6667, 0.1184], ["C", 0.8333, 0.0, 0.1184], ["C", 0.6667, 0.1667, 0.1184], ["C", 0.8333, 0.5, 0.1184], ["C", 0.0, 0.8333, 0.1184], ["C", 0.0, 0.3333, 0.1184], ["Si", 0.1667, 0.6667, 0.1578], ["Si", 0.3333, 0.0, 0.1578], ["Si", 0.1667, 0.1667, 0.1578], ["Si", 0.3333, 0.5, 0.1578], ["Si", 0.5, 0.8333, 0.1578], ["Si", 0.5, 0.3333, 0.1578], ["Si", 0.6667, 0.6667, 0.1578], ["Si", 0.8333, 0.0, 0.1578], ["Si", 0.6667, 0.1667, 0.1578], ["Si", 0.8333, 0.5, 0.1578], ["Si", 0.0, 0.8333, 0.1578], ["Si", 0.0, 0.3333, 0.1578], ["C", 1.0, 0.5, 0.1708], ["C", 0.1667, 0.8333, 0.1708], ["C", 0.0, 0.0, 0.1708], ["C", 0.1667, 0.3333, 0.1708], ["C", 0.3333, 0.6667, 0.1708], ["C", 0.3333, 0.1667, 0.1708], ["C", 0.5, 0.5, 0.1708], ["C", 0.6667, 0.8333, 0.1708], ["C", 0.5, 1.0, 0.1708], ["C", 0.6667, 0.3333, 0.1708], ["C", 0.8333, 0.6667, 0.1708], ["C", 0.8333, 0.1667, 0.1708], ["Si", 1.0, 0.5, 0.2104], ["Si", 0.1667, 0.8333, 0.2104], ["Si", 0.0, 0.0, 0.2104], ["Si", 0.1667, 0.3333, 0.2104], ["Si", 0.3333, 0.6667, 0.2104], ["Si", 0.3333, 0.1667, 0.2104], ["Si", 0.5, 0.5, 0.2104], ["Si", 0.6667, 0.8333, 0.2104], ["Si", 0.5, 1.0, 0.2104], ["Si", 0.6667, 0.3333, 0.2104], ["Si", 0.8333, 0.6667, 0.2104], ["Si", 0.8333, 0.1667, 0.2104], ["C", 0.1667, 0.6667, 0.2235], ["C", 0.3333, 0.0, 0.2235], ["C", 0.1667, 0.1667, 0.2235], ["C", 0.3333, 0.5, 0.2235], ["C", 0.5, 0.8333, 0.2235], ["C", 0.5, 0.3333, 0.2235], ["C", 0.6667, 0.6667, 0.2235], ["C", 0.8333, 0.0, 0.2235], ["C", 0.6667, 0.1667, 0.2235], ["C", 0.8333, 0.5, 0.2235], ["C", 0.0, 0.8333, 0.2235], ["C", 0.0, 0.3333, 0.2235], ["H", 0.1667, 0.6667, 0.2459], ["H", 0.3333, 0.0, 0.2459], ["H", 0.1667, 0.1667, 0.2459], ["H", 0.3333, 0.5, 0.2459], ["H", 0.5, 0.8333, 0.2459], ["H", 0.5, 0.3333, 0.2459], ["H", 0.6667, 0.6667, 0.2459], ["H", 0.8333, 0.0, 0.2459], ["H", 0.6667, 0.1667, 0.2459], ["H", 0.8333, 0.5, 0.2459], ["H", 0.0, 0.8333, 0.2459], ["H", 0.0, 0.3333, 0.2459], ["O", 0.9879, 0.4963, 0.9655], ["Nb", 0.8495, 0.5427, 0.9391], ["O", 0.9133, 0.0176, 0.7282], ["Er", 0.4032, 0.7561, 0.7896], ["N", 0.6555, 0.4906, 0.6605], ["O", 0.5021, 0.4928, 0.9649], ["O", 0.7719, 0.6182, 0.7248], ["Nb", 0.3225, 0.779, 0.7286], ["N", 0.6691, 0.0381, 0.6604], ["O", 0.4795, 0.6653, 0.6562], ["Nb", 0.6516, 0.1492, 0.6312], ["N", 0.9297, 0.2578, 0.7081], ["O", 0.9849, 0.1515, 0.658], ["N", 0.6913, 0.8532, 0.9638], ["N", 0.3701, 0.3952, 0.7752], ["O", 0.1053, 0.0024, 0.6835], ["O", 0.1575, 0.517, 0.9206], ["Nb", 0.0242, 0.6883, 0.7611], ["N", 0.4803, 0.4887, 0.6087], ["Nb", 0.8445, 0.0077, 0.6313], ["Nb", 0.7601, 0.2208, 0.6887], ["Nb", 0.7206, 0.3473, 0.787], ["O", 0.6904, 0.8548, 0.6071], ["N", 0.4407, 0.4732, 0.8406], ["O", 0.6605, 0.3414, 0.6072], ["Nb", 0.5463, 0.1252, 0.7366], ["N", 0.6733, 0.4743, 0.8039], ["Nb", 0.7038, 0.3006, 0.8893], ["Nb", 0.592, 0.8243, 0.6787], ["O", 0.4031, 0.8047, 0.6944], ["Nb", 0.2057, 0.7044, 0.9374], ["Nb", 0.0239, 0.3405, 0.9378], ["O", 0.1815, 0.3637, 0.607], ["O", 0.4891, 0.1788, 0.6516], ["O", 0.5379, 0.1854, 0.9129], ["Nb", 0.7407, 0.0536, 0.8163], ["Er", 0.7585, 0.8034, 0.7512], ["N", 0.7958, 0.3311, 0.6546], ["O", 0.0161, 0.6696, 0.9208], ["O", 0.8523, 0.1744, 0.9644], ["O", 0.6333, 0.7717, 0.7119], ["N", 0.8089, 0.1511, 0.6086], ["O", 0.5354, 0.225, 0.7697], ["O", 0.4601, 0.9096, 0.7564], ["O", 0.411, 0.3705, 0.9048], ["O", 0.6685, 0.3579, 0.9643], ["Nb", 0.1593, 0.6909, 0.6333], ["O", 0.9923, 0.5192, 0.6072], ["N", 0.3448, 0.8433, 0.9135], ["O", 0.9877, 0.6513, 0.6541], ["O", 0.1543, 0.342, 0.9656], ["O", 0.777, 0.8697, 0.6615], ["Nb", 0.5143, 0.5061, 0.803], ["O", 0.5992, 0.6878, 0.8798], ["O", 0.7161, 0.1822, 0.8659], ["N", 0.3183, 0.6135, 0.7445], ["O", 0.6894, 0.4923, 0.9166], ["O", 0.3602, 0.0161, 0.7207], ["O", 0.6552, 0.4124, 0.8649], ["O", 0.5463, 0.9364, 0.8161], ["Nb", 0.0361, 0.1201, 0.6943], ["O", 0.8584, 0.3718, 0.9165], ["Nb", 0.4865, 0.3418, 0.9415], ["O", 0.4645, 0.4533, 0.7175], ["O", 0.1825, 0.733, 0.7832], ["O", 0.7788, 0.2496, 0.8128], ["O", 0.0844, 0.3164, 0.7587], ["Nb", 0.5132, 0.9985, 0.927], ["O", 0.1941, 0.2674, 0.7118], ["O", 0.5086, 0.0051, 0.966], ["O", 0.9976, 0.0088, 0.9655], ["O", 0.6421, 0.0475, 0.7144], ["O", 0.8068, 0.0188, 0.7819], ["Nb", 0.8151, 0.5143, 0.6373], ["O", 0.8891, 0.4925, 0.7675], ["N", 0.8582, 0.891, 0.9071], ["O", 0.3195, 0.6734, 0.9656], ["O", 0.1618, 0.8198, 0.6047], ["O", 0.5026, 0.0177, 0.6056], ["O", 0.7534, 0.2129, 0.7574], ["O", 0.819, 0.642, 0.6071], ["Nb", 0.8385, 0.9841, 0.9418], ["O", 0.1826, 0.5395, 0.6526], ["N", 0.3568, 0.1908, 0.9625], ["O", 0.5797, 0.6974, 0.7869], ["Nb", 0.6346, 0.4767, 0.7028], ["O", 0.803, 0.9848, 0.8462], ["O", 0.121, 0.7277, 0.7259], ["Nb", 0.3147, 0.5031, 0.6344], ["Nb", 0.9051, 0.1833, 0.7458], ["O", 0.1727, 0.8189, 0.9657], ["O", 0.2851, 0.845, 0.653], ["Nb", 0.2945, 0.4202, 0.7429], ["O", 0.8398, 0.6628, 0.9667], ["O", 0.9858, 0.0072, 0.6068], ["O", 0.9864, 0.19, 0.9168], ["O", 0.3474, 0.1868, 0.6065], ["O", 0.3135, 0.6602, 0.6068], ["O", 0.3316, 0.3528, 0.6546], ["N", 0.6699, 0.9849, 0.9121], ["Er", 0.3109, 0.0202, 0.6769], ["Nb", 0.4709, 0.3392, 0.6331], ["N", 0.6371, 0.2925, 0.7099], ["Nb", 0.5298, 0.4875, 0.8751], ["Nb", 0.7287, 0.892, 0.8838], ["O", 0.9488, 0.804, 0.7682]]}, "structure_after_r2scan": {"lattice_angstrom": [[9.228, 5.328, 0.0], [-9.228, 5.328, 0.0], [0.0, 0.0, 47.878]], "sites_fractional": [["Si", 0.9967, 0.499, 0.5729], ["Si", 0.1643, 0.8296, 0.5715], ["Si", 0.9986, 0.9992, 0.5719], ["Si", 0.1669, 0.3349, 0.5729], ["Si", 0.33, 0.6642, 0.572], ["Si", 0.3334, 0.1662, 0.5724], ["Si", 0.4973, 0.4978, 0.5731], ["Si", 0.6685, 0.8332, 0.5731], ["Si", 0.4978, 0.9992, 0.5719], ["Si", 0.6647, 0.3327, 0.5718], ["Si", 0.8295, 0.6609, 0.5734], ["Si", 0.8306, 0.1628, 0.5726], ["C", 0.1645, 0.6636, 0.5587], ["C", 0.3308, 0.9984, 0.5593], ["C", 0.1661, 0.1667, 0.5601], ["C", 0.3328, 0.4998, 0.5591], ["C", 0.4992, 0.8317, 0.5603], ["C", 0.4993, 0.3327, 0.5591], ["C", 0.6652, 0.665, 0.5603], ["C", 0.8327, 0.9988, 0.5587], ["C", 0.6655, 0.1664, 0.5592], ["C", 0.8313, 0.4976, 0.5591], ["C", 0.9967, 0.8306, 0.5601], ["C", 0.9982, 0.332, 0.5604], ["Si", 0.1662, 0.6656, 0.5197], ["Si", 0.3329, 0.9998, 0.5198], ["Si", 0.1666, 0.1668, 0.5201], ["Si", 0.3334, 0.5, 0.5199], ["Si", 0.4999, 0.8328, 0.5202], ["Si", 0.5, 0.3334, 0.5198], ["Si", 0.6663, 0.6662, 0.5203], ["Si", 0.8331, 0.9998, 0.5197], ["Si", 0.6667, 0.1669, 0.5198], ["Si", 0.8329, 0.4995, 0.5198], ["Si", 0.9988, 0.8325, 0.5201], ["Si", 0.9996, 0.3331, 0.5203], ["C", 0.1667, 0.5, 0.5068], ["C", 0.3333, 0.8333, 0.5068], ["C", 0.1667, 1.0, 0.5068], ["C", 0.3333, 0.3333, 0.5068], ["C", 0.5, 0.6667, 0.5068], ["C", 0.5, 0.1667, 0.5068], ["C", 0.6667, 0.5, 0.5068], ["C", 0.8333, 0.8333, 0.5068], ["C", 0.6667, 1.0, 0.5068], ["C", 0.8333, 0.3333, 0.5068], ["C", 0.0, 0.6667, 0.5068], ["C", 0.0, 0.1667, 0.5068], ["Si", 0.1667, 0.5, 0.4672], ["Si", 0.3333, 0.8333, 0.4672], ["Si", 0.1667, 1.0, 0.4672], ["Si", 0.3333, 0.3333, 0.4672], ["Si", 0.5, 0.6667, 0.4672], ["Si", 0.5, 0.1667, 0.4672], ["Si", 0.6667, 0.5, 0.4672], ["Si", 0.8333, 0.8333, 0.4672], ["Si", 0.6667, 1.0, 0.4672], ["Si", 0.8333, 0.3333, 0.4672], ["Si", 0.0, 0.6667, 0.4672], ["Si", 0.0, 0.1667, 0.4672], ["C", 0.1667, 0.6667, 0.454], ["C", 0.3333, 0.0, 0.454], ["C", 0.1667, 0.1667, 0.454], ["C", 0.3333, 0.5, 0.454], ["C", 0.5, 0.8333, 0.454], ["C", 0.5, 0.3333, 0.454], ["C", 0.6667, 0.6667, 0.454], ["C", 0.8333, 0.0, 0.454], ["C", 0.6667, 0.1667, 0.454], ["C", 0.8333, 0.5, 0.454], ["C", 0.0, 0.8333, 0.454], ["C", 0.0, 0.3333, 0.454], ["Si", 0.1667, 0.6667, 0.4146], ["Si", 0.3333, 0.0, 0.4146], ["Si", 0.1667, 0.1667, 0.4146], ["Si", 0.3333, 0.5, 0.4146], ["Si", 0.5, 0.8333, 0.4146], ["Si", 0.5, 0.3333, 0.4146], ["Si", 0.6667, 0.6667, 0.4146], ["Si", 0.8333, 0.0, 0.4146], ["Si", 0.6667, 0.1667, 0.4146], ["Si", 0.8333, 0.5, 0.4146], ["Si", 0.0, 0.8333, 0.4146], ["Si", 0.0, 0.3333, 0.4146], ["C", 1.0, 0.5, 0.4016], ["C", 0.1667, 0.8333, 0.4016], ["C", 0.0, 0.0, 0.4016], ["C", 0.1667, 0.3333, 0.4016], ["C", 0.3333, 0.6667, 0.4016], ["C", 0.3333, 0.1667, 0.4016], ["C", 0.5, 0.5, 0.4016], ["C", 0.6667, 0.8333, 0.4016], ["C", 0.5, 1.0, 0.4016], ["C", 0.6667, 0.3333, 0.4016], ["C", 0.8333, 0.6667, 0.4016], ["C", 0.8333, 0.1667, 0.4016], ["Si", 1.0, 0.5, 0.362], ["Si", 0.1667, 0.8333, 0.362], ["Si", 0.0, 0.0, 0.362], ["Si", 0.1667, 0.3333, 0.362], ["Si", 0.3333, 0.6667, 0.362], ["Si", 0.3333, 0.1667, 0.362], ["Si", 0.5, 0.5, 0.362], ["Si", 0.6667, 0.8333, 0.362], ["Si", 0.5, 1.0, 0.362], ["Si", 0.6667, 0.3333, 0.362], ["Si", 0.8333, 0.6667, 0.362], ["Si", 0.8333, 0.1667, 0.362], ["C", 0.1667, 0.6667, 0.3488], ["C", 0.3333, 0.0, 0.3488], ["C", 0.1667, 0.1667, 0.3488], ["C", 0.3333, 0.5, 0.3488], ["C", 0.5, 0.8333, 0.3488], ["C", 0.5, 0.3333, 0.3488], ["C", 0.6667, 0.6667, 0.3488], ["C", 0.8333, 0.0, 0.3488], ["C", 0.6667, 0.1667, 0.3488], ["C", 0.8333, 0.5, 0.3488], ["C", 0.0, 0.8333, 0.3488], ["C", 0.0, 0.3333, 0.3488], ["H", 0.1667, 0.6667, 0.3265], ["H", 0.3333, 0.0, 0.3265], ["H", 0.1667, 0.1667, 0.3265], ["H", 0.3333, 0.5, 0.3265], ["H", 0.5, 0.8333, 0.3265], ["H", 0.5, 0.3333, 0.3265], ["H", 0.6667, 0.6667, 0.3265], ["H", 0.8333, 0.0, 0.3265], ["H", 0.6667, 0.1667, 0.3265], ["H", 0.8333, 0.5, 0.3265], ["H", 0.0, 0.8333, 0.3265], ["H", 0.0, 0.3333, 0.3265], ["Si", 0.9982, 0.4997, 0.0011], ["Si", 0.1673, 0.8314, 0.9996], ["Si", 0.0014, 0.0023, 0.9999], ["Si", 0.1663, 0.335, 0.0001], ["Si", 0.3319, 0.6676, 0.9999], ["Si", 0.335, 0.1684, 0.9987], ["Si", 0.5004, 0.5002, 0.9998], ["Si", 0.6695, 0.8354, 0.9993], ["Si", 0.5015, 0.0006, 0.0003], ["Si", 0.6662, 0.3368, 0.9996], ["Si", 0.8345, 0.6687, 0.0013], ["Si", 0.8359, 0.1674, 0.9995], ["C", 0.1655, 0.6656, 0.0136], ["C", 0.3338, 0.0005, 0.0122], ["C", 0.1687, 0.1687, 0.0124], ["C", 0.3344, 0.5016, 0.0124], ["C", 0.5007, 0.8335, 0.0126], ["C", 0.5003, 0.3342, 0.0132], ["C", 0.6664, 0.6671, 0.0127], ["C", 0.8348, 0.002, 0.0135], ["C", 0.6686, 0.1694, 0.0119], ["C", 0.8328, 0.5005, 0.0136], ["C", 0.0023, 0.8355, 0.0128], ["C", 0.9996, 0.334, 0.0134], ["Si", 0.1664, 0.6664, 0.0527], ["Si", 0.3332, 0.0002, 0.0521], ["Si", 0.1672, 0.167, 0.0522], ["Si", 0.3336, 0.5002, 0.0523], ["Si", 0.5002, 0.8332, 0.0522], ["Si", 0.4999, 0.3333, 0.0525], ["Si", 0.6663, 0.6667, 0.0524], ["Si", 0.8335, 0.0005, 0.0525], ["Si", 0.6672, 0.1674, 0.0521], ["Si", 0.8329, 0.4997, 0.0528], ["Si", 0.0006, 0.8339, 0.0524], ["Si", 0.9997, 0.3331, 0.0527], ["C", 0.1667, 0.5, 0.0656], ["C", 0.3333, 0.8333, 0.0656], ["C", 0.1667, 1.0, 0.0656], ["C", 0.3333, 0.3333, 0.0656], ["C", 0.5, 0.6667, 0.0656], ["C", 0.5, 0.1667, 0.0656], ["C", 0.6667, 0.5, 0.0656], ["C", 0.8333, 0.8333, 0.0656], ["C", 0.6667, 1.0, 0.0656], ["C", 0.8333, 0.3333, 0.0656], ["C", 0.0, 0.6667, 0.0656], ["C", 0.0, 0.1667, 0.0656], ["Si", 0.1667, 0.5, 0.1052], ["Si", 0.3333, 0.8333, 0.1052], ["Si", 0.1667, 1.0, 0.1052], ["Si", 0.3333, 0.3333, 0.1052], ["Si", 0.5, 0.6667, 0.1052], ["Si", 0.5, 0.1667, 0.1052], ["Si", 0.6667, 0.5, 0.1052], ["Si", 0.8333, 0.8333, 0.1052], ["Si", 0.6667, 1.0, 0.1052], ["Si", 0.8333, 0.3333, 0.1052], ["Si", 0.0, 0.6667, 0.1052], ["Si", 0.0, 0.1667, 0.1052], ["C", 0.1667, 0.6667, 0.1184], ["C", 0.3333, 0.0, 0.1184], ["C", 0.1667, 0.1667, 0.1184], ["C", 0.3333, 0.5, 0.1184], ["C", 0.5, 0.8333, 0.1184], ["C", 0.5, 0.3333, 0.1184], ["C", 0.6667, 0.6667, 0.1184], ["C", 0.8333, 0.0, 0.1184], ["C", 0.6667, 0.1667, 0.1184], ["C", 0.8333, 0.5, 0.1184], ["C", 0.0, 0.8333, 0.1184], ["C", 0.0, 0.3333, 0.1184], ["Si", 0.1667, 0.6667, 0.1578], ["Si", 0.3333, 0.0, 0.1578], ["Si", 0.1667, 0.1667, 0.1578], ["Si", 0.3333, 0.5, 0.1578], ["Si", 0.5, 0.8333, 0.1578], ["Si", 0.5, 0.3333, 0.1578], ["Si", 0.6667, 0.6667, 0.1578], ["Si", 0.8333, 0.0, 0.1578], ["Si", 0.6667, 0.1667, 0.1578], ["Si", 0.8333, 0.5, 0.1578], ["Si", 0.0, 0.8333, 0.1578], ["Si", 0.0, 0.3333, 0.1578], ["C", 1.0, 0.5, 0.1708], ["C", 0.1667, 0.8333, 0.1708], ["C", 0.0, 0.0, 0.1708], ["C", 0.1667, 0.3333, 0.1708], ["C", 0.3333, 0.6667, 0.1708], ["C", 0.3333, 0.1667, 0.1708], ["C", 0.5, 0.5, 0.1708], ["C", 0.6667, 0.8333, 0.1708], ["C", 0.5, 1.0, 0.1708], ["C", 0.6667, 0.3333, 0.1708], ["C", 0.8333, 0.6667, 0.1708], ["C", 0.8333, 0.1667, 0.1708], ["Si", 1.0, 0.5, 0.2104], ["Si", 0.1667, 0.8333, 0.2104], ["Si", 0.0, 0.0, 0.2104], ["Si", 0.1667, 0.3333, 0.2104], ["Si", 0.3333, 0.6667, 0.2104], ["Si", 0.3333, 0.1667, 0.2104], ["Si", 0.5, 0.5, 0.2104], ["Si", 0.6667, 0.8333, 0.2104], ["Si", 0.5, 1.0, 0.2104], ["Si", 0.6667, 0.3333, 0.2104], ["Si", 0.8333, 0.6667, 0.2104], ["Si", 0.8333, 0.1667, 0.2104], ["C", 0.1667, 0.6667, 0.2235], ["C", 0.3333, 0.0, 0.2235], ["C", 0.1667, 0.1667, 0.2235], ["C", 0.3333, 0.5, 0.2235], ["C", 0.5, 0.8333, 0.2235], ["C", 0.5, 0.3333, 0.2235], ["C", 0.6667, 0.6667, 0.2235], ["C", 0.8333, 0.0, 0.2235], ["C", 0.6667, 0.1667, 0.2235], ["C", 0.8333, 0.5, 0.2235], ["C", 0.0, 0.8333, 0.2235], ["C", 0.0, 0.3333, 0.2235], ["H", 0.1667, 0.6667, 0.2459], ["H", 0.3333, 0.0, 0.2459], ["H", 0.1667, 0.1667, 0.2459], ["H", 0.3333, 0.5, 0.2459], ["H", 0.5, 0.8333, 0.2459], ["H", 0.5, 0.3333, 0.2459], ["H", 0.6667, 0.6667, 0.2459], ["H", 0.8333, 0.0, 0.2459], ["H", 0.6667, 0.1667, 0.2459], ["H", 0.8333, 0.5, 0.2459], ["H", 0.0, 0.8333, 0.2459], ["H", 0.0, 0.3333, 0.2459], ["O", 0.9863, 0.4936, 0.9661], ["Nb", 0.8507, 0.5408, 0.94], ["O", 0.933, 0.99, 0.7242], ["Er", 0.4255, 0.7242, 0.7877], ["N", 0.6584, 0.4722, 0.6609], ["O", 0.5019, 0.4907, 0.965], ["O", 0.7874, 0.5923, 0.7248], ["Nb", 0.3356, 0.7528, 0.7293], ["N", 0.668, 0.0233, 0.6603], ["O", 0.4801, 0.6519, 0.6564], ["Nb", 0.6537, 0.1397, 0.6317], ["N", 0.959, 0.2567, 0.7084], ["O", 0.9838, 0.1327, 0.6594], ["N", 0.692, 0.8492, 0.964], ["N", 0.3826, 0.369, 0.7756], ["O", 0.1432, 0.9911, 0.6799], ["O", 0.1556, 0.5132, 0.9213], ["Nb", 0.0407, 0.6623, 0.7597], ["N", 0.4817, 0.4791, 0.6091], ["Nb", 0.8463, 0.9985, 0.6299], ["Nb", 0.7872, 0.2056, 0.6874], ["Nb", 0.7432, 0.3178, 0.7883], ["O", 0.6907, 0.8458, 0.6071], ["N", 0.4579, 0.4737, 0.8381], ["O", 0.6622, 0.3342, 0.6075], ["Nb", 0.5744, 0.0989, 0.7373], ["N", 0.6837, 0.435, 0.8051], ["Nb", 0.7071, 0.3005, 0.8909], ["Nb", 0.6044, 0.806, 0.6785], ["O", 0.4228, 0.8058, 0.6952], ["Nb", 0.206, 0.7017, 0.9379], ["Nb", 0.0227, 0.3361, 0.9384], ["O", 0.1802, 0.3547, 0.607], ["O", 0.4909, 0.1664, 0.6516], ["O", 0.5381, 0.1802, 0.9136], ["Nb", 0.7619, 0.0183, 0.8126], ["Er", 0.7784, 0.7801, 0.7489], ["N", 0.8019, 0.3168, 0.6545], ["O", 0.0158, 0.6663, 0.9213], ["O", 0.8511, 0.1706, 0.9647], ["O", 0.6411, 0.7431, 0.7111], ["N", 0.8134, 0.143, 0.6087], ["O", 0.5604, 0.1963, 0.7699], ["O", 0.4888, 0.8797, 0.7556], ["O", 0.4141, 0.3689, 0.9038], ["O", 0.667, 0.3562, 0.9647], ["Nb", 0.1603, 0.6806, 0.6328], ["O", 0.9914, 0.5095, 0.6071], ["N", 0.3484, 0.8408, 0.9143], ["O", 0.9885, 0.6387, 0.6541], ["O", 0.1535, 0.3401, 0.9661], ["O", 0.7846, 0.8574, 0.6608], ["Nb", 0.5342, 0.483, 0.802], ["O", 0.6067, 0.6838, 0.8804], ["O", 0.7264, 0.1829, 0.8692], ["N", 0.333, 0.5835, 0.7429], ["O", 0.6924, 0.489, 0.9167], ["O", 0.3833, 0.996, 0.7237], ["O", 0.6596, 0.4111, 0.8655], ["O", 0.5675, 0.9, 0.8138], ["Nb", 0.0598, 0.0935, 0.6919], ["O", 0.8565, 0.3659, 0.9191], ["Nb", 0.4852, 0.3386, 0.9418], ["O", 0.4803, 0.4178, 0.7182], ["O", 0.2111, 0.7157, 0.7788], ["O", 0.7942, 0.2113, 0.8139], ["O", 0.1006, 0.276, 0.7586], ["Nb", 0.5185, 0.9951, 0.9272], ["O", 0.2107, 0.2378, 0.7112], ["O", 0.5104, 0.0042, 0.966], ["O", 0.9992, 0.0079, 0.9659], ["O", 0.6858, 0.0328, 0.7155], ["O", 0.8263, 0.979, 0.7785], ["Nb", 0.8172, 0.5048, 0.6364], ["O", 0.912, 0.4686, 0.7696], ["N", 0.8631, 0.8847, 0.9078], ["O", 0.3192, 0.6706, 0.9658], ["O", 0.161, 0.8122, 0.6053], ["O", 0.5055, 0.0112, 0.6058], ["O", 0.7775, 0.1862, 0.7589], ["O", 0.8193, 0.635, 0.6075], ["Nb", 0.8394, 0.9788, 0.9423], ["O", 0.1806, 0.5262, 0.6523], ["N", 0.3567, 0.1911, 0.9628], ["O", 0.6039, 0.6702, 0.7838], ["Nb", 0.6494, 0.4478, 0.703], ["O", 0.8205, 0.9693, 0.8453], ["O", 0.1341, 0.7004, 0.7243], ["Nb", 0.314, 0.4927, 0.634], ["Nb", 0.9224, 0.1565, 0.7426], ["O", 0.1716, 0.816, 0.9657], ["O", 0.2954, 0.828, 0.6525], ["Nb", 0.3053, 0.3879, 0.7429], ["O", 0.8394, 0.6612, 0.967], ["O", 0.99, 0.0021, 0.6065], ["O", 0.9895, 0.1871, 0.9173], ["O", 0.348, 0.1778, 0.6064], ["O", 0.314, 0.6518, 0.6068], ["O", 0.3324, 0.3443, 0.6544], ["N", 0.6755, 0.9791, 0.9122], ["Er", 0.3466, 0.9987, 0.679], ["Nb", 0.4693, 0.3267, 0.6329], ["N", 0.6573, 0.2642, 0.7096], ["Nb", 0.535, 0.4852, 0.8747], ["Nb", 0.7387, 0.8899, 0.8842], ["O", 0.9646, 0.7762, 0.7673]]}, "definitions": "The barrier for holes is the channel's valence edge less the insulator's, and that for electrons is the insulator's conduction edge less the channel's. By our own rule, the glass's valence edge passes over one filled level for every 20 anions, which in oxides usually puts it 0.2 to 0.7 eV under the highest, and with nitrogen can put it further. Its conduction edge passes over up to as many empty levels that are spread over fewer than ten atoms.", "run_times": ["r²SCAN and HSE06 on the channel's crystal in our DFT code (8 atoms): 8 s on 16 vCPUs (Intel Xeon).", "melt, quench and vibrations of the glass with PET-MAD, 6 runs (102 atoms): 1,256 to 2,113 s each on 4 vCPUs (AMD EPYC).", "r²SCAN relaxation of the glass in our DFT code, 6 runs (102 atoms): 345 to 819 s each on 16 vCPUs (Intel Xeon).", "levels of the glass in our DFT code, once with HSE06 and twice with dielectric-dependent PBE0, 6 runs (102 atoms): 449 to 739 s each on 16 vCPUs (Intel Xeon).", "melt and quench of the insulator on the channel with PET-MAD, 10 runs (274 atoms): 526 to 1,353 s each on 16 vCPUs (AMD EPYC, Intel Xeon).", "r²SCAN relaxation of the stack in our DFT code, 10 runs (370 atoms): 293 to 1,108 s each on 16 vCPUs (Intel Xeon)."]}